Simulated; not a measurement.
{"material": "I-42m Zr₃GeO₈(001) on Im-3m Mo(100)", "what": "A dielectric film's permittivity, and the inverse capacitance of its ideal interface, calculated in r²SCAN+rVV10", "check_against_measurements": "The interface capacitance from this method failed its check against measurements, so it is only an ideal, abrupt interface's and shouldn't be taken for a real device's. On six measured capacitors it did worse than guessing, being about 60 m²/F too low for two of amorphous Al₂O₃, for which sapphire stood in, and from 7 too low to 9 too high for the others. The permittivities were far better than guessing, but also missed the bars that were set beforehand: the static one through a few crystals with soft modes, and the electronic one narrowly.", "cell": {"method": "Both lattices are from r²SCAN+rVV10 in VASP, and the electrode is strained to fit the film. This is the pair's smallest fit, whose faces needn't be those that would grow. The learned potential PET-MAD, with D3's dispersion, relaxed 32 placings and chose the endings and how the two lie. r²SCAN+rVV10 in our DFT code then relaxed the stack to 0.01 eV/Å, within any symmetry that it nearly had, and with the electrode's last 3 Å held where that potential left it. The DFT runs have no spin. It wasn't searched for unstable modes, and nothing tests whether the two would react.", "film": {"bulk_lattice_lengths_A": [5.009, 5.009, 10.454], "atoms": 120, "thickness_between_outer_atoms_A": 25.7, "plane_at_the_interface_before_relaxing": "4 O"}, "electrode": {"bulk_lattice_lengths_A": [3.149, 3.149, 3.149], "atoms": 35, "thickness_between_outer_atoms_A": 9.2, "plane_at_the_interface_before_relaxing": "5 Mo", "strain_in_the_plane": "+0.6% and +0.6%"}, "shortest_distance_across": "2.09 Å, from the electrode's Mo to the film's O"}, "warnings": ["Some of these results are doubtful; see the notes after them."], "definitions": "The permittivity is along the film's normal. For a film of thickness t, 1/C per area is t/(ε ε₀) plus this one interface's inverse capacitance, and a capacitor's other interface adds its own. t counts from where the film would begin if all its atoms had the density of its middle, and each Å by which that plane is moved into the film adds 11.29/ε m²/F. A negative value only means that the film acts thinner than t. The added oxide thickness is the same quantity in Å of SiO₂. The electrode's imperfect screening is included. A small part of that, the Fermi level's rise within its bands, was worked out from its levels outside the program. Here t counts from 1.44 Å above the electrode's highest atom. Our DFT code's own output counts t from the input's dielectric_boundary, midway between the two sides, and lacks that small part, so it prints another value.", "with_relaxed_ions": {"method": "r²SCAN+rVV10, on 4×4 k-points with 0.15 eV of Gaussian smearing. A charged sheet over the film draws in 3×10¹² electrons per cm², and the values come from a straight line through the potential's change in the film. The ions relax in its field, at 0 K, with the film free along its normal and in shear but clamped in its plane. Constant forces cancel those that the first relaxation left.", "program": "Our DFT code (PAW, 500 eV)", "known_error": "The permittivity was a median of 4% from measurements at room temperature, on 39 crystals, but four of the five measured above 30 came out 18 to 110% too high. The inverse capacitance failed its check, and in trials on about 40 stacks a thicker film, a tighter relaxation or an electrode's finer k-mesh moved it by up to 0.8 m²/F, but for one that then fell into another structure.", "errors_from_the_lines_bend_and_any_leak_alone": {"permittivity": 0.06, "inverse_capacitance_m2_per_F": 0.04}, "static_permittivity": 15.7, "inverse_interface_capacitance_m2_per_F": -0.1, "added_oxide_thickness_A": 0.0}, "with_frozen_ions": {"method": "r²SCAN+rVV10, on 4×4 k-points with 0.15 eV of Gaussian smearing. A charged sheet over the film draws in 3×10¹² electrons per cm², and the values come from a straight line through the potential's change in the film. The ions are frozen.", "program": "Our DFT code (PAW, 500 eV)", "known_error": "The permittivity was 5% too high on average, against 36 measured crystals. This inverse capacitance wasn't compared with measurements. A k-mesh twice as fine moved it by up to 0.3 m²/F on ten electrodes. VASP repeated it within 0.5 on five of the six stacks that had a value in both codes.", "errors_from_the_lines_bend_and_any_leak_alone": {"permittivity": 0.005, "inverse_capacitance_m2_per_F": 0.04}, "electronic_permittivity": 4.56, "inverse_interface_capacitance_m2_per_F": -1.7, "added_oxide_thickness_A": -0.6}, "bulk_crystal": {"method": "The dielectric response of the film's bulk crystal in r²SCAN+rVV10, along the film's normal, at 0 K and in a fixed cell", "program": "our DFT code", "known_error": "Against measurements, the electronic value was 5% too high on average (41 crystals). The static one was a median of 5% off (43), but up to 60% too high where a mode is soft, and over three times too high in rutile.", "pressure_at_this_lattice_GPa": -0.3, "static_permittivity": 15.7, "electronic_permittivity": 4.56}, "structure": {"about": "As relaxed above. The first 120 atoms are the film's.", "cell_in_the_plane_A": [[5.009, 5.009], [-5.009, 5.009]], "symbols": "O O Zr Zr O O O O Zr Ge O O O O Zr Zr O O O O Zr Ge O O O O Zr Zr O O O O Zr Ge O O O O Zr Zr O O O O Zr Ge O O O O Zr Zr O O O O Zr Ge O O O O Zr Zr O O O O Zr Ge O O O O Zr Zr O O O O Zr Ge O O O O Zr Zr O O O O Zr Ge O O O O Zr Zr O O O O Zr Ge O O O O Zr Zr O O O O Zr Ge O O Mo Mo Mo Mo Mo Mo Mo Mo Mo Mo Mo Mo Mo Mo Mo Mo Mo Mo Mo Mo Mo Mo Mo Mo Mo Mo Mo Mo Mo Mo Mo Mo Mo Mo Mo", "positions_A": "3.86 3.42 42.47; 1.16 1.62 42.47; 2.68 4.74 41.54; 0.28 7.35 41.54; 0.97 4.01 40.66; -0.97 6.03 40.66; 3.54 3.63 39.77; -3.53 6.42 39.77; 0.00 0.01 38.92; 2.51 2.52 38.86; -1.41 6.46 37.97; 1.41 3.59 37.97; 0.98 1.00 37.22; 4.03 4.03 37.22; 0.00 2.53 36.28; -2.51 5.02 36.28; -1.52 6.54 35.33; 1.53 3.50 35.33; 1.07 1.08 34.59; 3.94 3.96 34.59; 2.51 2.52 33.66; 0.00 0.01 33.66; 1.07 3.95 32.73; -1.07 6.09 32.73; 3.49 3.50 32.00; 1.52 1.53 32.00; -2.50 5.02 31.05; 0.00 2.52 31.05; 0.99 4.04 30.10; -0.98 6.01 30.10; 3.57 3.59 29.37; 1.44 1.45 29.37; 0.00 0.01 28.44; 2.51 2.52 28.44; -1.44 6.46 27.50; 1.44 3.59 27.50; 0.99 1.00 26.78; 4.03 4.04 26.78; 0.00 2.52 25.82; -2.51 5.02 25.83; -1.52 6.54 24.87; 1.52 3.51 24.87; 1.07 1.09 24.15; 3.95 3.95 24.15; 2.51 2.52 23.21; 0.00 0.01 23.22; 1.07 3.96 22.27; -1.07 6.08 22.27; -1.51 8.50 21.55; 1.51 1.54 21.55; -2.51 5.03 20.62; 0.01 2.57 20.58; 1.00 4.07 19.64; -1.00 5.97 19.64; -1.42 8.59 18.94; 1.42 1.46 18.94; 0.00 0.01 18.18; 2.51 2.52 18.03; -1.35 6.54 17.12; 1.36 3.51 17.12; -1.60 3.87 42.47; 1.60 6.18 42.47; -2.68 5.31 41.54; -0.28 2.69 41.54; -4.00 4.05 40.66; -1.01 0.99 40.66; -1.39 3.55 39.77; 1.39 6.50 39.77; 0.00 5.02 38.92; -2.50 2.52 38.86; -1.43 1.42 37.97; 1.44 8.62 37.97; 0.99 6.00 37.22; -0.99 4.04 37.22; 0.00 7.52 36.28; 2.52 5.02 36.28; -1.52 1.54 35.33; -3.49 3.50 35.33; 1.07 6.09 34.59; -1.07 3.95 34.59; -2.50 2.52 33.66; 0.00 5.02 33.66; -3.94 3.95 32.73; -1.07 1.08 32.73; -1.52 3.50 32.00; 1.52 6.54 32.00; 2.51 5.02 31.05; 0.00 7.53 31.05; 0.99 9.05 30.10; 4.03 6.01 30.10; -1.43 3.59 29.37; 1.44 6.46 29.37; 0.00 5.02 28.44; -2.50 2.52 28.44; 3.57 6.46 27.51; 1.44 8.60 27.51; 0.98 6.01 26.77; -0.98 4.04 26.77; 0.00 7.53 25.82; 2.51 5.02 25.83; -1.52 1.54 24.88; -3.48 3.50 24.88; 1.07 6.10 24.13; -1.07 3.95 24.13; -2.50 2.52 23.21; 0.00 5.02 23.21; -3.92 3.96 22.30; 3.93 6.08 22.30; -1.52 3.50 21.52; 1.52 6.54 21.52; 2.51 5.02 20.62; 0.00 7.48 20.58; 1.04 8.98 19.69; -1.03 1.06 19.69; -1.39 3.54 18.72; 1.40 6.51 18.72; 0.00 5.02 17.92; 2.51 7.53 17.60; 3.69 5.56 16.78; -3.69 4.49 16.78; -1.00 7.03 6.00; 0.00 5.02 7.34; -1.00 7.03 8.99; 0.00 5.02 10.54; -1.01 7.02 12.06; 0.00 5.02 13.73; -1.01 6.94 15.10; 2.01 6.02 6.00; 3.01 4.02 7.34; 2.01 6.02 8.99; 3.01 4.02 10.52; 2.01 6.01 12.12; 3.00 3.98 13.67; 2.34 6.17 15.24; -2.00 4.02 6.00; -1.00 2.02 7.34; -2.00 4.02 8.99; -1.00 2.02 10.52; -2.00 4.03 12.12; -0.95 2.05 13.62; -2.34 3.87 15.24; 1.00 3.02 6.00; -3.00 6.02 7.34; 1.00 3.02 8.99; -3.01 6.02 10.52; 1.01 3.03 12.06; -3.00 6.07 13.67; 1.01 3.11 15.10; 0.00 0.01 6.00; 1.00 8.03 7.34; 0.00 0.01 8.99; 1.00 8.02 10.52; 0.00 0.01 12.08; 0.96 7.99 13.62; 0.00 0.01 15.17"}, "notes_on_the_results": {"warnings": ["At the interface, 1 Ge and 2 O of the film's atoms lost at least half of their bonds within it."]}, "run_times": ["structure search with the learned potential PET-MAD and D3 (155 atoms): 369 s on 16 vCPUs (Intel Xeon).", "r²SCAN+rVV10 relaxation of the stack in our DFT code (155 atoms): 929 s on 16 vCPUs (AMD EPYC).", "r²SCAN+rVV10 gating of the stack with frozen ions in our DFT code (155 atoms): 716 s on 16 vCPUs (AMD EPYC).", "r²SCAN+rVV10 gating of the stack with relaxed ions in our DFT code (155 atoms): 1,677 s on 32 vCPUs (AMD EPYC).", "r²SCAN+rVV10 dielectric response of the bulk crystal in our DFT code (12 atoms): 71 s on 16 vCPUs (AMD EPYC)."]}